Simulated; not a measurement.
{"formula": "Na4BeBr6", "space_group": "Cc", "property": "relaxed structure and formation energy", "method": {"name": "r²SCAN+rVV10", "program": "dft"}, "notes": ["A learned potential took the relaxation's first steps, and DFT finished it. No distortion of lower symmetry was looked for, except any that an order of spins or orbitals brings, so the crystal may be unstable against one.", "The hull is built from a list of measured and predicted phases of these elements, in the same method. Most of those were relaxed by a learned potential and then loosely by DFT, which in a few left the potential's cell as it was.", "A label such as Na1 counts that element's sites, in the structure's order.", "The formation energy is relative to bcc Na, hcp Be and solid Br₂.", "Our list of phases has no other structure of this formula, so none was compared.", "The gap of a halide in r²SCAN+rVV10 is typically 25 to 35% too narrow, by our tests."], "structure": {"cell": {"a": 13.428, "b": 7.44, "c": 13.706, "beta": 111.08}, "sites": [["Na", "4a", 0, 0.1117, 0], ["Na", "4a", 0.1289, 0.3057, 0.3469], ["Na", "4a", 0.2921, 0.3318, 0.7016], ["Na", "4a", 0.3518, 0.1261, 0.0225], ["Be", "4a", 0.0593, 0.2383, 0.755], ["Br", "4a", 0.0836, 0.4747, 0.6662], ["Br", "4a", 0.1423, 0.2979, 0.9229], ["Br", "4a", 0.137, 0.0084, 0.7115], ["Br", "4a", 0.3153, 0.2409, 0.5147], ["Br", "4a", 0.389, 0.295, 0.2204], ["Br", "4a", 0.4508, 0.2779, 0.8964]], "relaxed_in": "r²SCAN+rVV10", "before_relaxation": {"source": "a calculated one from the Alexandria database", "space_group": "Cc", "cell": {"a": 13.758, "b": 7.685, "c": 14.116, "beta": 111.78}, "sites": [["Na", "4a", 0, 0.1022, 0], ["Na", "4a", 0.1289, 0.3127, 0.3463], ["Na", "4a", 0.2933, 0.3266, 0.6929], ["Na", "4a", 0.3517, 0.1248, 0.0132], ["Be", "4a", 0.0622, 0.2291, 0.7521], ["Br", "4a", 0.0884, 0.4618, 0.6701], ["Br", "4a", 0.1369, 0.2841, 0.9176], ["Br", "4a", 0.1379, 0.004, 0.711], ["Br", "4a", 0.3179, 0.2373, 0.5095], ["Br", "4a", 0.393, 0.3057, 0.2072], ["Br", "4a", 0.4495, 0.2812, 0.8898]]}}, "values": {"formation_energy_eV_per_atom": -1.567, "energy_above_hull_meV_per_atom": 54, "cohesive_energy_eV_per_atom": 3.14, "band_gap_eV": 4.88, "gap_is_direct": true, "least_direct_gap_eV": 4.88, "density_g_per_cm3": 3.02, "volume_Å3_per_atom": 29.04, "magnetic_order": "none", "dimensions_of_bonding": 3, "is_polar": true, "nearest_neighbours_Å": {"Be–Br": 2.18, "Na–Br": 2.77}, "neighbours": {"Na1": "6 Br (4 at 2.79 to 2.96 and 2 at 3.64 to 3.75 Å) [1 more Br at 4.49 Å]", "Na2 and Na4": "5 Br at 2.77 to 3.12 Å", "Na3": "5 Br at 2.77 to 3.22 Å", "Be": "4 Br at 2.18 to 2.23 Å [BeBr₄ tetrahedron, angles 107 to 115°]", "Br1": "1 Be at 2.23 Å and 4 Na (3 at 2.84 to 3.12 and 1 at 3.75 Å)", "Br2 and Br3": "1 Be at 2.19 to 2.21 Å and 3 Na at 2.85 to 3.22 Å", "Br4 and Br6": "4 Na at 2.77 to 2.82 Å", "Br5": "1 Be at 2.18 Å and 3 Na (1 at 2.86, 1 at 3.04 and 1 at 3.64 Å)"}, "shortest_distances_of_other_pairs_Å": {"Na–Be": 3.53}, "lowest_mixture_of_other_formulas": [{"formula": "Na2BeBr4", "space_group": "Pnma", "share_of_atoms": 0.636, "formation_energy_eV_per_atom": -1.518, "structure_is_by_analogy": true}, {"formula": "NaBr", "space_group": "Fm-3m", "share_of_atoms": 0.364, "formation_energy_eV_per_atom": -1.8, "structure_is_from": "the Materials Project"}], "energy_above_that_mixture_meV_per_atom": 54}, "notes_on_the_results": {"notes": ["Through its 6 Br, Na1 shares edges with 3 Na and 1 Be, and corners with 9 Na (Na–Br–Na 97 to 161°) and 2 Be. Through their 5 Br, Na2 to Na4 each share edges with 1 Na and 1 Be, and corners with 11 Na (Na–Br–Na 97 to 161°) and 1 Be. Through its 4 Br, Be shares edges with 4 Na, and corners with 5 Na.", "No moments survive from a start with parallel spins.", "The band gap is direct, at Γ."], "on_the_method": {"known_error": "On compounds with a large volume per atom in our tests, it missed measured formation enthalpies by 0.06 eV per atom and volumes by 1.7% on average. Its competing phases and elements may have used any of our builds. Put on one zero, their energies agreed within 0.13 meV per atom in nine of ten, but about one magnetic run in fifty ended in another state."}}, "run_times": {"relaxation_and_ground_state": ["The learned potential PET-MAD, first guess at the structure, which DFT may not use (22 atoms): 11 s on 4 vCPUs (AMD EPYC).", "r²SCAN+rVV10 single point, 2 runs (22 atoms): 11 s (15 k-points, spin-polarised) and 23 s (64 k-points) on 16 vCPUs (Intel Xeon).", "r²SCAN+rVV10 relaxation (22 atoms, 15 k-points, 6 steps): 15 s on 16 vCPUs (Intel Xeon).", "r²SCAN+rVV10 single point with band energies, 2 runs (22 atoms, 15 k-points): 12 s (bands at 5 k-points) and 23 s (bands at 52 k-points) on 16 vCPUs (Intel Xeon).", "Together these used 23 vCPU-minutes."]}}